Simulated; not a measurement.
{"formula": "Ti4In3Al", "space_group": "P4/mmm", "property": "plasma frequency and Fermi velocity", "method": {"name": "r²SCAN", "program": "The DFT code and BoltzTraP2 26.3.1", "known_error": "In our tests on 28 metals, its plasma frequencies missed the measured ones by 13% in the median and were mostly too high, most of all in the magnets Fe and FeSn, at 1.7 and 2.6 times the measured."}, "notes": ["BoltzTraP2 interpolated the bands from 2268 irreducible k-points. The sums over the Fermi surface are at 300 K, without spin–orbit coupling. The plasma frequency is Drude's, unscreened. All electrons are taken to have one mean free path λ, which isn't calculated. Correlations that make electrons heavier are left out.", "These are the figures of the magnetic order that is given, and can change much with that order.", "The remaining notes are on the crystal's structure and ground state.", "r²SCAN can give a metal moments that are too large, or that the real one lacks, and can choose the wrong order."], "caution": "The crystal's structure or ground state is in some doubt; see the notes after the results.", "values": {"plasma_frequency_eV": 3.06, "rms_fermi_velocity_1e5_m_per_s": 3.22, "resistivity_times_mean_free_path_1e-16_ohm_m2": 18.7, "lowest_plasma_frequency_eV": 1.69, "highest_plasma_frequency_eV": 3.55, "resistivity_times_mean_free_path_along_best_axis_1e-16_ohm_m2": 13.6, "resistivity_times_mean_free_path_along_worst_axis_1e-16_ohm_m2": 72.2}, "structure": {"cell": {"a": 2.936, "c": 17.036}, "sites": [["Ti", "2g", 0, 0, 0.1289], ["Ti", "2g", 0, 0, 0.3885], ["In", "1c", 0.5, 0.5, 0], ["In", "2h", 0.5, 0.5, 0.2584], ["Al", "1d", 0.5, 0.5, 0.5]], "relaxed_in": "r²SCAN", "starting_structure": "a calculated one from the Alexandria database"}, "ground_state": {"method": "r²SCAN", "program": "dft", "energy_above_hull_meV_per_atom": 5, "magnetic_order": "antiferromagnetic"}, "notes_on_the_results": {"notes": ["The plasma frequency is 3.55 eV in the ab plane and 1.69 along c, with a root mean square of 3.06. On their own k-mesh, these sums have 0.63 states per eV and atom at the Fermi level.", "The resistivity times λ is 13.6 × 10⁻¹⁶ Ω m² in the ab plane and 72.2 along c, with a harmonic mean of 18.7.", "The remaining notes are on the crystal's structure and ground state.", "In its magnetic order, a distortion strains the crystal by up to 0.4%, which is averaged out in the structure that is given."]}, "run_times": {"this_property": ["r²SCAN single point with band energies, 13 runs (16 atoms, 288 k-points, spin-polarised): from 30 s (bands at 63 k-points) to 84 s (bands at 567 k-points) on 16 vCPUs (AMD EPYC), summing to 14 min.", "BoltzTraP2, band interpolation and Boltzmann transport, 5 runs (16 atoms, 20 bands): from 4 s (63 irreducible k-points) to 41 s (2,268 irreducible k-points) on 4 vCPUs (AMD EPYC), summing to 67 s.", "Together these used 3.8 vCPU-hours."]}}